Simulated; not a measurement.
{"formula": "TaVW14", "space_group": "Cmmm", "property": "orbital make-up of the electronic states", "method": {"name": "r²SCAN, with Löwdin's projections of the states", "program": "our DFT code", "known_error": "In our tests on 61 crystals, our DFT code and VASP agreed within 0.05 eV on a centre and 1 point on a share nine times in ten, but another choice of orbitals often changes a share by 10 to 60% of itself, and typically moves a centre by 0.1 eV, or by 0.3 for an early metal's d and 0.7 for a metal's p."}, "notes": ["Our DFT code projects the states on free atoms' orbitals, made orthogonal by Löwdin's method, and our own script averages over energy, so counts and shares are approximate.", "A shell's centre is the mean energy of the middle 80% of its filled states, over all its element's atoms, and its marks are the means around their 10% and 90% points. Its count includes its share of the bonds, so a formally empty shell has one too.", "Energies are from the Fermi level, and states are counted down to −17 eV. A shell may have gaps between its marks, so its centre is a mean and needn't be a level. Weight in a distant band can pull a mark far out, and the centre too.", "Densities of states are of both spins, and are converged to about 5%, except beside narrow peaks and in dips. Those at the Fermi level are averaged over about 0.1 eV, so beside a steep edge they take in its tail.", "The rest of the states lies in shells that aren't named, such as most elements' outer s, or in no orbital, as between the atoms. Most metals' empty p shells aren't projected on, so their neighbours' counts and shares take in part of that weight.", "These states are calculated without spin–orbit coupling, which would split Ta 5d and W 5d."], "structure": {"cell": {"a": 6.327, "b": 8.956, "c": 8.951}, "sites": [["Ta", "2a", 0, 0, 0], ["V", "2b", 0.5, 0, 0], ["W", "2c", 0.5, 0, 0.5], ["W", "2d", 0, 0, 0.5], ["W", "4e", 0.25, 0.25, 0], ["W", "4f", 0.25, 0.25, 0.5], ["W", "8n", 0, 0.2503, 0.2494], ["W", "8o", 0.2525, 0, 0.2507]], "relaxed_in": "r²SCAN", "starting_structure": "a calculated one from the Alexandria database"}, "values": {"filled_shells": {"Ta 5d": {"electrons_per_atom": 4.0, "centre_eV": -2.72, "lower_mark_eV": -5.1, "upper_mark_eV": -1.0}, "V 3d": {"electrons_per_atom": 3.8, "centre_eV": -1.87, "lower_mark_eV": -4.1, "upper_mark_eV": -0.7}, "W 5d": {"electrons_per_atom": 4.9, "centre_eV": -3.02, "lower_mark_eV": -5.3, "upper_mark_eV": -1.2}}, "states_at_the_fermi_level_per_eV_per_atom": 0.36, "mean_states_per_eV_per_atom_in_ranges_from_the_fermi_level": {"−1.5 to 0 eV": 0.65, "−0.3 to 0 eV": 0.35, "0 to 0.3 eV": 0.4, "0 to 1.5 eV": 0.59}, "shares_at_the_fermi_level_percent": {"W 5d": 69, "V 3d": 8, "Ta 5d": 4, "the rest": 19}, "states_at_the_fermi_level_per_eV_per_atom_of_its_element": {"Ta 5d": 0.23, "V 3d": 0.47, "W 5d": 0.28}}, "ground_state": {"method": "r²SCAN", "program": "our DFT code", "energy_above_hull_meV_per_atom": 9, "magnetic_order": "none"}, "notes_on_the_results": {"notes": ["Within 1.5 eV of the Fermi level the density of states, per eV and atom and averaged over about 0.1 eV, is highest (1.22) at the lower end of that range. Within 1.5 eV of the Fermi level it is lowest (0.30) at −0.35 eV."]}, "run_times": {"this_property": ["Our DFT code, r²SCAN single point with density of states (16 atoms, 196 k-points, 1,352-point k-mesh for the density of states): 61 s on 16 vCPUs (AMD EPYC)."]}}